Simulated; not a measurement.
{"formula": "NiIrTeO6", "space_group": "P-31c", "property": "electric field gradients and quadrupole couplings", "method": {"name": "r²SCAN+U (U = 2.4 eV on Ni)", "program": "our DFT code", "known_error": "These runs use our DFT code's usual PAW data, as the ground state did."}, "notes": ["The gradients are for atoms at rest. Vzz is the tensor's principal value of largest size. A coupling is the size of eQVzz/h, for the isotope's tabulated quadrupole moment Q (Stone, IAEA, INDC(NDS)-0833, 2021).", "Spin–orbit coupling is left out, which can move the gradients at and beside Ir and Te. In our tests it moved some heavy elements' by next to nothing, and Bi's in Bi₂Se₃ by over half.", "The gradient at Ir depends on how its open d shell is filled, which spin–orbit coupling, left out here, can change. In our tests on four salts of Fe with nearly degenerate d orbitals, the splittings were mostly 1.6 to 3 times too large.", "The remaining notes are on the crystal's structure and ground state.", "The magnetic orders were compared without spin–orbit coupling, which is strong on Ir, and can change which is lowest.", "r²SCAN+U can choose the wrong magnetic order, or give one to a crystal that really has none."], "caution": "Some of these results are doubtful; see the notes after them.", "structure": {"cell": {"a": 5.147, "c": 8.687}, "sites": [["Ni", "2b", 0, 0, 0], ["Ir", "2c", "1/3", "2/3", 0.25], ["Te", "2d", "2/3", "1/3", 0.25], ["O", "12i", 0.0052, 0.349, 0.6311]], "relaxed_in": "r²SCAN+U (U = 2.4 eV on Ni)", "starting_structure": "a calculated one from the Alexandria database"}, "values": {"sites": {"Ni": {"Vzz_1e21_V_per_m2": -0.63, "asymmetry": 0.0, "isotope": "61Ni", "quadrupole_coupling_size_MHz": 2.48, "highest_NQR_line_MHz": 1.24}, "Ir": {"Vzz_1e21_V_per_m2": 21.0, "asymmetry": 0.0, "Vzz_axis": "along c", "isotope": "191Ir", "quadrupole_coupling_size_MHz": 414, "highest_NQR_line_MHz": 207}, "Te": {"Vzz_1e21_V_per_m2": 7.04, "asymmetry": 0.0}, "O": {"Vzz_1e21_V_per_m2": -12.6, "asymmetry": 0.44, "isotope": "17O", "quadrupole_coupling_size_MHz": 7.78, "highest_NQR_line_MHz": 2.25}}}, "ground_state": {"method": "r²SCAN+U", "program": "our DFT code", "energy_above_hull_meV_per_atom": 91, "magnetic_order": "ferrimagnetic", "kind_of_order_is_decided_in_this_method": false}, "notes_on_the_results": {"notes": ["By Löwdin's projections in our DFT code, Ir's d orbitals hold 7.00 electrons, and dxy + dx²−y² − (dxz + dyz)/2 − dz² is +0.09, with z along the axis of Vzz. These counts move charge from anions to cations, so they compare only between sites with like neighbours, and to about 0.03 electron. A positive imbalance makes Vzz more positive, but uneven p orbitals, which aren't counted, often outweigh it.", "The gradient at Ir is less sure than the known error says.", "The gradient at Ni is less sure than the known error says. In our repeats of gradients over 0.3 × 10²¹ V/m² that passed our other checks, our DFT code's and VASP's sizes differed by over a quarter at 17 of 48 sites of Ni, against 4% of the sites of most other elements.", "At Ni, Te and O, a coarser mesh of k-points may change the gradient by up to a quarter, or by 0.04 × 10²¹ V/m² where it is small.", "The gradients are those of the magnetic state, whose order, uneven filling of the orbitals or slight distortion can give a site a gradient or an asymmetry that the structure's symmetry forbids. Where it makes a site's atoms differ, the largest is given. Vzz runs from −0.63 to −0.38 at Ni. An NQR line leaves out the hyperfine field of that order, which would split it.", "The remaining notes are on the crystal's structure and ground state.", "The magnetic order is undecided, since the lowest states are too close to rank with confidence.", "The Ir ions lie on a symmetry axis and, by a rough count from the net moment, may have their d level partly filled. Uniform strains that split it led to no clearly lower state, but no run started from a Jahn–Teller distortion that alternates from ion to ion. So r²SCAN+U could have missed a gap that needs such a distortion, or an order of the orbitals or charges.", "The electrons with a U may settle in several states, and this is the lowest that a search found in this cell.", "The crystal comes out as a metal with its U, which suits insulators: a U favours moments, and an order of charges or orbitals that would open a gap can be missed.", "We don't give the band gap with spin–orbit coupling, which is in doubt."]}, "run_times": {"this_property": ["Our DFT code, r²SCAN+U single point with electric field gradients (18 atoms, 1,029 k-points, spin-polarised): 49 s on 16 vCPUs (AMD EPYC).", "Our DFT code, r²SCAN+U single point with electric field gradients on a coarser k-mesh as a check (18 atoms, 600 k-points, spin-polarised): 2.4 min on 4 vCPUs (Intel Xeon).", "Our DFT code, r²SCAN+U single point (18 atoms, 600 k-points, spin-polarised): 55 s on 16 vCPUs (AMD EPYC).", "Together these used 37 vCPU-minutes."]}}